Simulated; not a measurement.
{"formula": "Cs3GeTe3", "space_group": "C2/c", "property": "band gap under pressure", "method": {"name": "r²SCAN+rVV10, from cells of slightly less and more volume with the shape and atoms relaxed, at 0 K", "program": "dft", "known_error": "In our tests of r²SCAN on nine mostly stiff crystals without moments, the gap's dE/d ln V was on average 1.0 eV from the measured one and its dE/dP 7 meV per GPa, though a soft crystal's error per GPa can be many times that."}, "notes": ["The slopes leave out spin–orbit coupling, which can change them.", "The remaining notes are on the crystal's structure and ground state.", "The gap in r²SCAN+rVV10 is typically 20 to 30% too narrow, by our tests."], "caution": "Some of these results are doubtful; see the notes after them.", "structure": {"cell": {"a": 17.091, "b": 14.255, "c": 10.082, "beta": 97.01}, "sites": [["Cs", "4e", 0, 0.0823, 0.25], ["Cs", "4e", 0, 0.3915, 0.25], ["Cs", "8f", 0.0912, 0.3169, 0.6281], ["Cs", "8f", 0.2094, 0.0318, 0.6754], ["Ge", "8f", 0.1825, 0.2583, 0.0421], ["Te", "8f", 0.0832, 0.1398, 0.9223], ["Te", "8f", 0.1284, 0.4267, 0.9832], ["Te", "8f", 0.1903, 0.2305, 0.2998]], "relaxed_in": "r²SCAN+rVV10", "starting_structure": "a measured one from the Crystallography Open Database"}, "values": {"gap_slope_with_pressure_meV_per_GPa": -56.6, "gap_slope_with_log_volume_eV": 0.74, "least_direct_gap_slope_with_log_volume_eV": -0.47, "hydrostatic_bulk_modulus_GPa": 13.1}, "ground_state": {"method": "r²SCAN+rVV10", "program": "dft", "energy_above_hull_meV_per_atom": 0, "band_gap_eV": 1.45, "band_gap_with_spin_orbit_eV": 1.35, "magnetic_order": "none"}, "notes_on_the_results": {"notes": ["With 2% less and more volume (steps of 0.02 in ln V), and the shape and atoms relaxed, the pressure changes by +0.28 and −0.24 GPa, which is a bulk modulus of 13.1 GPa. Each 1% of volume changes a by 0.22%, b by 0.33% and c by 0.44%, and the angles too.", "The r²SCAN+rVV10 gap changes by −18 meV when squeezed and by +12 meV when stretched, so dE/d ln V is 0.74 eV and dE/dP is −56.6 meV per GPa.", "The least direct gap changes by +10 meV when squeezed and by −9 meV when stretched, so its dE/d ln V is −0.47 eV and its dE/dP is 35.8 meV per GPa.", "A slope of under 1 eV in the volume is within the method's error, so even its sign is unsure.", "The remaining notes are on the crystal's structure and ground state.", "Learned potentials relaxed some other structures of this formula and put them higher, and DFT didn't calculate them, so one may still be lower."]}, "run_times": {"this_property": ["r²SCAN+rVV10 relaxation in a fixed cell, 9 runs (28 atoms, 36 k-points): from 20 s (1 step) to 2.2 min (4 steps) on 16 vCPUs (Intel Xeon), summing to 11 min.", "r²SCAN+rVV10 single point with band energies, 3 runs (28 atoms, 8 k-points): from 14 s (bands at 12 k-points) to 22 s (bands at 29 k-points) on 16 vCPUs, summing to 52 s.", "Together these used 3.2 vCPU-hours."]}}